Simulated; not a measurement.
{"formula": "ScNi2Si2", "space_group": "I4/mmm", "property": "optical response and colour of a metal", "method": {"name": "r²SCAN", "program": "dft", "known_error": "In our tests on 21 metals, its reflectance near 633 nm missed the measured one by 4 percentage points in the median, but by 19 to 28 in copper, TiN and AuAl₂, and in an earlier test by 38 in VN."}, "notes": ["The spectrum is that of independent particles, without local fields or spin–orbit coupling. The free electrons' damping isn't calculated, but taken as 0.1 eV. The transitions between bands are smeared by 0.1 eV, and their lifetimes, which would smooth peaks and dips, are left out.", "A reflectance is a flat surface's at normal incidence, and the colour is that of its mirror reflection in daylight. They and ε are means over polarisations. The film is free-standing and has that mean ε, and the sunlight is AM1.5G. The sphere is far smaller than the wavelength, and a value for a range is a mean over photon energy. The dip is the lowest clear local minimum from 390 to 750 nm, and its place is only rough.", "The lowest plasmon is taken as the first energy at which ε₁ rises through zero with an ε₂ under 2, or under 5 if that zero is sharp. The strongest peak of energy loss can lie far higher. Over 8 eV ε₁ often grazes zero, so the plasmon can be many eV wide, and another zero could have counted. Its energy hasn't been tested against measurement."], "structure": {"cell": {"a": 3.794, "c": 9.527}, "sites": [["Sc", "2a", 0, 0, 0], ["Ni", "4d", 0, 0.5, 0.25], ["Si", "4e", 0, 0, 0.3782]], "relaxed_in": "r²SCAN", "starting_structure": "a calculated one from the Materials Project"}, "values": {"unscreened_plasma_energy_of_free_electrons_eV": 5.09, "least_unscreened_plasma_energy_over_polarisations_eV": 4.44, "polarisation_of_plasmon_and_onset": "along c", "lowest_plasmon_eV": 18.27, "interband_onset_eV": null, "reflectance_percent": {"450 nm": 39, "550 nm": 39, "633 nm": 48, "650 nm": 51}, "permittivity_at_633_nm": {"ε1": -0.84, "ε2": 9.8}, "dip_in_reflectance": {"wavelength_nm": 470, "reflectance_percent": 39}, "interband_ε2": {"0.5 eV": 56, "0.75 eV": 45, "1 eV": 24, "1.25 eV": 17, "1.5 eV": 14, "2 eV": 9.6, "3 eV": 12, "5 eV": 7.8}, "plasmonic_quality_−ε1/ε2_at_633_nm": 0.09, "colour_CIELAB": {"L*": 70, "a*": 5, "b*": 2, "C*": 5}, "sunlight_absorbed_by_an_opaque_piece_percent": 42, "daylight_through_a_10_nm_film_percent": 39, "width_of_hyperbolic_range_eV": 0.0, "absorption_of_a_small_sphere_in_water_um2_per_um3": {"400 to 700 nm": 20, "700 to 1350 nm": 6.6}, "mean_interband_ε2_from_800_to_2500_nm": 30}, "ground_state": {"method": "r²SCAN", "program": "dft", "energy_above_hull_meV_per_atom": 0, "magnetic_order": "none"}, "notes_on_the_results": {"notes": ["The free electrons' plasma energy is 5.09 eV (4.4 across c and 6.2 along c). The plasmon is given for light polarised along c, where the crystal conducts best. That polarisation's ε₁ first rises through zero at 2.16 eV, but with an ε₂ of 5.1 that is too damped to count as a plasmon. The lowest zero that is sharp, or has little loss, is the plasmon at 18.27 eV.", "Up to 8 eV, the mean ε₂ of the transitions between bands has local peaks of 13 at 3.1 eV and 10 at 5.6 eV. For light polarised along c, the ε₂ of the transitions between bands is already over 1 at 0.3 eV, the lowest energy that is looked at, so no onset is given. A clear window, in which it stays under 1 just above the plasmon, is looked for only where the plasmon lies under 5 eV.", "At 633 nm, by axis, ε is 0.78 + 12i across c and −4.1 + 4.8i along c. Depending on the polarisation, it reflects 45% across c and 55% along c, a contrast of 11 points by the unrounded values.", "Between 0.5 and 5 eV, a small sphere of it in water absorbs with its most prominent peak at 1.99 eV, where its cross-section for each volume is 25 μm² per μm³ and ε is −3.3 + 4.7i for the polarisation that absorbs most. By 5 eV that cross-section has risen further, to 46. The sphere's plasmon needs ε₁ near −3.5 and a small ε₂.", "From 3.48 eV to 3.72 eV, ε₁ is negative for one polarisation and positive for another, and that is the widest of several such stretches. But to count as hyperbolic it has to be larger in size than ε₂ in both, and no such range is 0.05 eV wide. Within that stretch it comes nearest at 3.60 eV, where ε is −0.15 + 10i across c and 1.3 + 10i along c."]}, "run_times": {"this_property": ["r²SCAN single point with independent-particle optics (5 atoms, 864 k-points, 37 empty bands): 4.7 min on 4 vCPUs (Intel Xeon)."]}}